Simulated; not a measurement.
{"formula": "C40H26K2O8", "space_group": "C2/c", "property": "orbital make-up of the electronic states", "method": {"name": "r²SCAN+rVV10, with Löwdin's projections of the states", "program": "our DFT code", "known_error": "In our tests on 61 crystals, our DFT code and VASP agreed within 0.05 eV on a centre and 1 point on a share nine times in ten, but another choice of orbitals often changes a share by 10 to 60% of itself, and typically moves a centre by 0.1 eV, or by 0.3 for an early metal's d and 0.7 for a metal's p."}, "notes": ["Our DFT code projects the states on free atoms' orbitals, made orthogonal by Löwdin's method, and our own script averages over energy, so counts and shares are approximate.", "A shell's centre is the mean energy of the middle 80% of its filled states, over all its element's atoms, and its marks are the means around their 10% and 90% points. Its count includes its share of the bonds, so a formally empty shell has one too.", "What a shell has below the lowest energy that is counted, as in the 2s bands of N, O and F, is left out, so its count can be short.", "Energies are from the valence-band top, and states are counted down to −12 eV, or −17 for K 3p. A shell may have gaps between its marks, so its centre is a mean and needn't be a level. Weight in a distant band can pull a mark far out, and the centre too.", "The shares of the highest filled and the lowest empty state are means over any states that are degenerate with them. Those within 0.3 eV can differ, since a flatter band nearby can outweigh that state.", "The rest of the states lies in shells that aren't named, such as most elements' outer s, or in no orbital, as between the atoms. Most metals' empty p shells aren't projected on, so their neighbours' counts and shares take in part of that weight.", "The remaining notes are on the crystal's structure and ground state.", "The gap in r²SCAN+rVV10 is typically 20 to 30% too narrow, by our tests."], "structure": {"cell": {"a": 34.844, "b": 6.861, "c": 5.947, "beta": 97.21}, "sites": [["K", "4e", 0, 0.2045, 0.25], ["H", "4e", 0, 0.6471, 0.25], ["H", "8f", 0.0801, 0.3902, 0.406], ["H", "8f", 0.1185, 0.0981, 0.0291], ["H", "8f", 0.1456, 0.394, 0.3087], ["H", "8f", 0.1852, 0.108, 0.94], ["H", "8f", 0.1976, 0.382, 0.2271], ["H", "8f", 0.2378, 0.1156, 0.8681], ["C", "8f", 0.0546, 0.2363, 0.7836], ["C", "8f", 0.0948, 0.2424, 0.724], ["C", "8f", 0.1031, 0.327, 0.5225], ["C", "8f", 0.1249, 0.1634, 0.8721], ["C", "8f", 0.1406, 0.3292, 0.4684], ["C", "8f", 0.1625, 0.1696, 0.82], ["C", "8f", 0.1714, 0.2503, 0.6157], ["C", "8f", 0.2113, 0.2498, 0.5572], ["C", "8f", 0.2202, 0.3234, 0.3499], ["C", "8f", 0.2424, 0.1758, 0.7053], ["O", "8f", 0.0308, 0.3613, 0.6767], ["O", "8f", 0.0453, 0.1203, 0.9269]], "relaxed_in": "r²SCAN+rVV10", "starting_structure": "a measured one from the Crystallography Open Database"}, "values": {"filled_shells": {"K 3p": {"electrons_per_atom": 6.0, "centre_eV": -11.86, "lower_mark_eV": -11.9, "upper_mark_eV": -11.7}, "H 1s": {"electrons_per_atom": 0.7, "centre_eV": -5.87, "lower_mark_eV": -9.9, "upper_mark_eV": -2.9}, "C 2p": {"electrons_per_atom": 2.8, "centre_eV": -4.75, "lower_mark_eV": -9.6, "upper_mark_eV": -1.0}, "O 2p": {"electrons_per_atom": 4.7, "centre_eV": -3.45, "lower_mark_eV": -7.5, "upper_mark_eV": -0.9}}, "shares_within_0.3_eV_of_the_valence_band_top_percent": {"C 2p": 92, "O 2p": 7, "the rest": 1}, "shares_within_0.3_eV_of_the_conduction_band_bottom_percent": {"C 2p": 88, "O 2p": 8, "the rest": 3}, "shares_of_the_highest_filled_state_percent": {"C 2p": 92, "O 2p": 7, "the rest": 1}, "shares_of_the_lowest_empty_state_percent": {"C 2p": 88, "O 2p": 7, "the rest": 4}}, "ground_state": {"method": "r²SCAN+rVV10", "program": "our DFT code", "energy_above_hull_meV_per_atom": 146, "magnetic_order": "none"}, "notes_on_the_results": {"notes": ["The highest energy at which K 3p holds most of the states is −11.76 eV, with no empty range between that and the next filled states."]}, "run_times": {"this_property": ["Our DFT code, r²SCAN+rVV10 single point with density of states (76 atoms, 80 k-points, 810-point k-mesh for the density of states): 18 min on 16 vCPUs (AMD EPYC)."]}}